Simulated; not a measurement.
{"subject": "Diffusion of Cl along the coincidence interface of Ir(111) with O-terminated α-quartz SiO2(0001)", "series": ["Solutes and the host's own atoms diffusing along the coincidence interface of Ir(111) with O-terminated α-quartz SiO2(0001), in which the moving element changes", "Diffusion of Cl along interfaces of Ir (fcc), in which the liner or cap changes"], "method": "Plane-wave PAW r²SCAN, at a cutoff of 570 eV, with no spin–orbit coupling, zero-point energy, tunnelling or entropy. The periodic cell has 146 sites and one defect, 9.8 Å from its images. Its size is fixed, as are the atoms at its second interface, 12.7 Å away through the Ir and 11.2 Å on the other side. The perfect crystal's cell has 108 sites, and meshes that are about as dense. A learned potential proposed the defect's forms and the hops between them, some of several atoms at once, from 4.5 Å into the Ir, where heights are negative, to 1.0 Å beyond the interface. The guest wasn't tried on the sites of the SiO2 or inside that, where it may lie lower. An optimiser of ours then relaxed on r²SCAN's forces the forms that might be lowest, and the forms and saddles of the lowest routes, aiming at 0.03 eV/Å, on 6 k-points and with a Gaussian smearing of 0.25 eV. Those runs had no spin. It passed by those of the host's hops that the potential, corrected by the case's DFT results, put about 0.3 eV or more under their route's top. For some lesser hop it found only a path that stays under the route's top, and no saddle. Hops in which atoms pass from site to site in a ring round the cell were left out. Each relaxed hop was traced from end to end, in steps that move no atom by more than about 1 Å, so a short one may have no points but its ends and its top. No frequencies were calculated. Each energy is a single point on 31 k-points, with a search for lower electronic states, extrapolated from a smearing of 0.15 eV. There the program solves a few k-points and interpolates to the rest, and the search's trials take a coarser mesh. The other methods are such single points on r²SCAN's deciding structures, on 31 k-points, scaled to their own volume of Ir: PBEsol (510 eV, lengths × 0.9959) and RPBE (510 eV, lengths × 1.011). Lengths, charges and moments are r²SCAN's. A route is a chain of hops that carries Cl on without end, at least partly along the named direction, and its migration barrier is its highest point over that defect's lowest form. A guest and its vacancy or extra atom travel together, within about half the cell's width, so routes on which they part are left out. Each activation energy counts from the lowest state in its own cell, so where the interface binds the mover it can have a higher one than the crystal and still carry more. An activation energy adds the cost of forming that defect from the lowest state of Cl in the same cell, with the host's atoms taken from or given to the perfect crystal.", "known_errors": "In random cases without a gap, a second search, twice as hard and on another potential, changed the easiest direction's value by 0.03 eV on average (2% of the mean value), and by over 0.1 eV in 4 of 32, and the other direction's by 0.02 eV on average (1% of the mean value), and by over 0.1 eV in 3 of 32. In tests, mostly of metals' grain boundaries, a new search in a cell of about twice the area changed the easiest direction's value by 0.15 eV on average (8% of the mean value), and by over 0.1 eV in 7 of 12, and the other direction's by 0.13 eV on average (6% of the mean value), and by over 0.1 eV in 3 of 11. One ordered boundary or interface at 0 K isn't a real one, which is more disordered and has many routes.", "lab_check": "This sort missed its lab check, of activation energies along wires' interfaces. Differences between liners or caps were off by 0.39 eV, or 128% of their measured size. Real liners and caps are often amorphous, and ours are crystals.", "clean_interface": {"method": "r²SCAN", "surface_cells_of_wire_and_partner": [13, 4], "angle_between_their_shortest_lattice_vectors_deg": 13.9, "wire_strain_percent": 0, "partner_principal_strains_percent": [-0.4, -0.4], "wire_thickness_A": 12.7, "partner_thickness_A": 11.1, "wire_atoms_in_a_full_layer": 13, "wire_atoms_added_at_the_interface": 0, "wires_outer_layers": [{"atoms": 13, "spacing_from_the_partners_first_layer_A": 1.86}], "pairs_across_the_interface": {"Ir-O": {"shortest_A": 1.94, "within_2.48_A": {"pairs_per_nm2": 14.4, "mean_A": 2.1}}, "Ir-Si": {"shortest_A": 3.01, "within_3.02_A": {"pairs_per_nm2": 1.2, "mean_A": 3.01}}}, "work_of_parting_one_layer_within_the_wire_J_m2": 5.17, "partner": "Every layer of it has distorted, by 0.25 to 0.74 Å.", "found_by": "learned potentials' searches over translations and the number of the wire's atoms, with the lowest forms relaxed in r²SCAN. The orientation and termination were chosen, and the interface was kept sharp."}, "doubts": ["Some of these results are doubtful; see the notes after them."], "in_the_perfect_crystal": [{"defect": "Cl on a site", "searched": {"PET-MAD": {"starts": 5, "forms": 1}, "r²SCAN": {"forms": 1}}, "forms": [{"form": "A", "Cl": {"neighbours_A": {"Ir": [2.34, 2.34, 2.34]}, "next_atom_beyond_those_A": 2.84, "Voronoi_volume_A3": 14.7, "from_the_nearest_Ir_site_A": 0.6, "Bader_charge_e": -0.31}, "over_the_lowest_form_eV": {"r²SCAN": 0.0}}], "lowest_form_over_the_lowest_state_of_Cl_here_eV": {"r²SCAN": 0.2, "PBEsol": 0.0, "RPBE": 0.1}}, {"defect": "Cl in place of Ir, with one Ir vacancy", "searched": {"PET-MAD": {"starts": 26, "forms": 10, "paths": 221}, "r²SCAN": {"forms": 2, "paths": 1, "further_tops_looked_at": 5}}, "forms": [{"form": "A", "Cl": {"neighbours_A": {"Ir": [2.4, 2.4, 2.4, 2.4]}, "next_atom_beyond_those_A": 3.08, "Voronoi_volume_A3": 17.7, "from_the_nearest_Ir_site_A": 1.36, "Bader_charge_e": -0.37}, "emptiest_Ir_site_before_it_was_emptied": {"neighbours_A": {"Ir": [2.72, 2.72, 2.72, 2.72, 2.72, 2.72, 2.72, 2.72, 2.72, 2.72, 2.72, 2.72]}, "next_atom_beyond_those_A": 3.84, "Voronoi_volume_A3": 14.2}, "nearest_atom_to_that_site_now_A": 1.36, "Cl_to_that_A": 1.36, "over_the_lowest_form_eV": {"r²SCAN": 0.0}}, {"form": "B", "Cl": {"neighbours_A": {"Ir": [2.32, 2.35, 2.37]}, "next_atom_beyond_those_A": 2.79, "Voronoi_volume_A3": 14.8, "from_the_nearest_Ir_site_A": 0.63, "Bader_charge_e": -0.32}, "emptiest_Ir_site_before_it_was_emptied": {"neighbours_A": {"Ir": [2.72, 2.72, 2.72, 2.72, 2.72, 2.72, 2.72, 2.72, 2.72, 2.72, 2.72, 2.72]}, "next_atom_beyond_those_A": 3.84, "Voronoi_volume_A3": 14.2}, "nearest_atom_to_that_site_now_A": 2.52, "Cl_to_that_A": 4.37, "over_the_lowest_form_eV": {"r²SCAN": 1.72}}], "lowest_form_over_the_lowest_state_of_Cl_here_eV": {"r²SCAN": 0.0, "PBEsol": 0.2, "RPBE": 0.0}, "main_hops": [{"hop": 1, "between_forms": ["A", "B"], "atoms_that_move_A": [["Ir", 2.63], ["Cl", 1.42]], "Cl_at_the_top": {"neighbours_A": {"Ir": [2.35, 2.39, 2.46, 2.46, 2.53]}, "next_atom_beyond_those_A": 3.03, "Voronoi_volume_A3": 16.0, "Bader_charge_e": -0.35}, "top_over_its_two_ends_eV": {"r²SCAN": [3.19, 1.47]}, "top_over_the_lowest_form_eV": {"r²SCAN": 3.19}}], "lowest_route_in_any_direction": {"hops_in_a_repeat": 6, "repeat_A": 2.72, "highest_hop": 1, "migration_barrier_eV": {"r²SCAN": 3.19, "PBEsol": 3.26, "RPBE": 2.98}}}, {"defect": "Cl as an interstitial, or on a site beside an interstitial Ir atom", "not_calculated": "The learned potential put this defect's forms, and any routes that it found, over 1 eV above another's."}], "at_the_interface": [{"defect": "Cl on a site", "searched": {"PET-MAD": {"starts": 42, "forms": 24}, "r²SCAN": {"forms": 5}}, "forms": [{"form": "A", "Cl": {"height_A": -0.05, "neighbours_A": {"Ir": [2.33, 2.51, 2.75], "O": [2.73, 2.84, 2.88]}, "next_atom_beyond_those_A": 3.09, "Voronoi_volume_A3": 17.6, "from_the_nearest_Ir_site_A": 1.16, "Bader_charge_e": -0.34}, "over_the_lowest_form_eV": {"r²SCAN": 0.0}}, {"form": "B", "Cl": {"height_A": 0.04, "neighbours_A": {"Ir": [2.34, 2.37]}, "next_atom_beyond_those_A": 2.78, "Voronoi_volume_A3": 17.7, "from_the_nearest_Ir_site_A": 1.3, "Bader_charge_e": -0.32}, "over_the_lowest_form_eV": {"r²SCAN": 0.08}}]}, {"defect": "Cl in place of Ir, with one Ir vacancy", "searched": {"PET-MAD": {"starts": 292, "forms": 198, "paths": 421}, "r²SCAN": {"forms": 29, "paths": 18, "further_tops_looked_at": 5}}, "forms": [{"form": "A", "Cl": {"height_A": -0.41, "neighbours_A": {"Ir": [2.44, 2.53]}, "next_atom_beyond_those_A": 2.82, "Voronoi_volume_A3": 19.4, "from_the_nearest_Ir_site_A": 1.14, "Bader_charge_e": -0.41}, "emptiest_Ir_site_before_it_was_emptied": {"height_A": -1.0, "neighbours_A": {"O": [2.06]}, "next_atom_beyond_those_A": 2.62, "Voronoi_volume_A3": 13.9}, "nearest_atom_to_that_site_now_A": 1.8, "Cl_to_that_A": 1.8, "over_the_lowest_form_eV": {"r²SCAN": 0.0}}, {"form": "B", "Cl": {"height_A": -0.7, "neighbours_A": {"Ir": [2.4, 2.42, 2.55], "O": [2.76, 2.88]}, "next_atom_beyond_those_A": 3.19, "Voronoi_volume_A3": 20.7, "from_the_nearest_Ir_site_A": 1.21, "Bader_charge_e": -0.35}, "emptiest_Ir_site_before_it_was_emptied": {"height_A": -0.95, "neighbours_A": {"O": [2.15]}, "next_atom_beyond_those_A": 2.64, "Voronoi_volume_A3": 14.3}, "nearest_atom_to_that_site_now_A": 1.54, "Cl_to_that_A": 1.54, "host_atoms_well_off_their_sites": 1, "over_the_lowest_form_eV": {"r²SCAN": 1.11}}, {"form": "C", "Cl": {"height_A": -0.2, "neighbours_A": {"Ir": [2.23, 2.4]}, "next_atom_beyond_those_A": 2.74, "Voronoi_volume_A3": 18.0, "from_the_nearest_Ir_site_A": 1.13, "Bader_charge_e": -0.31}, "emptiest_Ir_site_before_it_was_emptied": {"height_A": -0.67, "neighbours_A": {"O": [2.12, 2.17]}, "next_atom_beyond_those_A": 2.66, "Voronoi_volume_A3": 13.6}, "nearest_atom_to_that_site_now_A": 2.24, "Cl_to_that_A": 2.58, "over_the_lowest_form_eV": {"r²SCAN": 1.39}}, {"form": "D", "Cl": {"height_A": -0.21, "neighbours_A": {"Ir": [2.25, 2.36]}, "next_atom_beyond_those_A": 2.67, "Voronoi_volume_A3": 16.8, "from_the_nearest_Ir_site_A": 1.07, "Bader_charge_e": -0.32}, "emptiest_Ir_site_before_it_was_emptied": {"height_A": -0.96, "neighbours_A": {"O": [2.18]}, "next_atom_beyond_those_A": 2.65, "Voronoi_volume_A3": 14.3}, "nearest_atom_to_that_site_now_A": 2.23, "Cl_to_that_A": 3.43, "over_the_lowest_form_eV": {"r²SCAN": 1.86}}, {"form": "E", "Cl": {"height_A": -0.64, "neighbours_A": {"O": [2.27], "Ir": [2.31, 2.48, 2.62]}, "next_atom_beyond_those_A": 2.99, "Voronoi_volume_A3": 19.1, "from_the_nearest_Ir_site_A": 1.24, "Bader_charge_e": -0.22}, "emptiest_Ir_site_before_it_was_emptied": {"height_A": -0.95, "neighbours_A": {"O": [2.15]}, "next_atom_beyond_those_A": 2.64, "Voronoi_volume_A3": 14.3}, "nearest_atom_to_that_site_now_A": 1.47, "Cl_to_that_A": 1.47, "host_atoms_well_off_their_sites": 1, "over_the_lowest_form_eV": {"r²SCAN": 2.59}}], "lowest_form_over_the_lowest_state_of_Cl_here_eV": {"r²SCAN": 0.0, "PBEsol": 0.0, "RPBE": 0.0}, "main_hops": [{"hop": 1, "between_forms": ["one that isn't listed", "D"], "atoms_that_move_A": [["Ir", 1.48]], "Ir_at_the_top": {"height_A": -0.98, "neighbours_A": {"O": [1.92]}, "next_atom_beyond_those_A": 2.53, "Voronoi_volume_A3": 17.0, "Bader_charge_e": 0.47, "moment_muB": 0.44}, "top_over_the_lowest_form_eV": {"r²SCAN": 2.78}}, {"hop": 2, "between_forms": ["one that isn't listed", "E"], "atoms_that_move_A": [["Ir", 2.85], ["Cl", 2.25], ["O", 1.32], ["O", 0.95]], "Cl_at_the_top": {"height_A": -0.69, "neighbours_A": {"Ir": [2.28, 2.45, 2.64], "O": [2.33]}, "next_atom_beyond_those_A": 3.29, "Voronoi_volume_A3": 19.9, "Bader_charge_e": -0.26}, "top_over_the_lowest_form_eV": {"r²SCAN": 2.81}}, {"hop": 3, "between_forms": ["B", "E"], "atoms_that_move_A": [["Ir", 2.93], ["O", 1.32], ["Cl", 1.23], ["O", 0.83]], "Cl_at_the_top": {"height_A": 0.04, "neighbours_A": {"Ir": [2.22, 2.35]}, "next_atom_beyond_those_A": 2.64, "Voronoi_volume_A3": 19.1, "Bader_charge_e": -0.29}, "top_over_its_two_ends_eV": {"r²SCAN": [1.72, 0.24]}, "top_over_the_lowest_form_eV": {"r²SCAN": 2.83}}, {"hop": 4, "between_forms": ["C", "D"], "atoms_that_move_A": [["Ir", 2.56]], "Ir_at_the_top": {"height_A": -0.89, "neighbours_A": {"O": [1.91]}, "next_atom_beyond_those_A": 2.42, "Voronoi_volume_A3": 16.8, "Bader_charge_e": 0.53, "moment_muB": 0.44}, "top_over_its_two_ends_eV": {"r²SCAN": [1.47, 1.01]}, "top_over_the_lowest_form_eV": {"r²SCAN": 2.87}}], "lowest_route_along_[-101]": {"hops_in_a_repeat": 19, "repeat_A": {"[-101]": 6.8, "[1-21]": 7.06}, "highest_hop": 4, "migration_barrier_eV": {"r²SCAN": 2.87, "PBEsol": 2.94, "RPBE": 2.57}}, "lowest_route_along_[1-21]": {"hops_in_a_repeat": 19, "repeat_A": {"[-101]": 6.8, "[1-21]": 7.06}, "highest_hop": 4, "migration_barrier_eV": {"r²SCAN": 2.87, "PBEsol": 2.94, "RPBE": 2.57}}}, {"defect": "Cl as an interstitial, or on a site beside an interstitial Ir atom", "searched": {"PET-MAD": {"starts": 314, "forms": 118, "paths": 133}, "r²SCAN": {"forms": 12, "paths": 8, "further_tops_looked_at": 4}}, "forms": [{"form": "A", "Cl": {"height_A": 1.22, "neighbours_A": {"Ir": [2.25]}, "next_atom_beyond_those_A": 2.77, "Voronoi_volume_A3": 18.5, "from_the_nearest_Ir_site_A": 2.28, "Bader_charge_e": -0.36}, "host_atoms_well_off_their_sites": 3, "over_the_lowest_form_eV": {"r²SCAN": 0.0}}, {"form": "B", "Cl": {"height_A": 1.24, "neighbours_A": {"Ir": [2.21], "O": [2.58, 2.67, 2.73, 2.78, 2.82], "Si": [2.87]}, "next_atom_beyond_those_A": 3.0, "Voronoi_volume_A3": 17.0, "from_the_nearest_Ir_site_A": 2.25, "Bader_charge_e": -0.27}, "host_atoms_well_off_their_sites": 2, "over_the_lowest_form_eV": {"r²SCAN": 0.35}}, {"form": "C", "Cl": {"height_A": 0.74, "neighbours_A": {"Ir": [2.2, 2.3], "O": [2.42, 2.53, 2.65, 2.71], "Si": [2.78]}, "next_atom_beyond_those_A": 2.83, "Voronoi_volume_A3": 13.7, "from_the_nearest_Ir_site_A": 2.04, "Bader_charge_e": -0.23}, "over_the_lowest_form_eV": {"r²SCAN": 0.85}}], "main_hops": [{"hop": 1, "between_forms": ["one that isn't listed", "one that isn't listed"], "atoms_that_move_A": [["Cl", 4.03], ["O", 1.06], ["O", 1.01]], "Cl_at_the_top": {"height_A": 0.73, "neighbours_A": {"Ir": [2.25, 2.3], "O": [2.44, 2.51]}, "next_atom_beyond_those_A": 2.8, "Voronoi_volume_A3": 15.5, "Bader_charge_e": -0.27}}, {"hop": 2, "between_forms": ["C", "B"], "atoms_that_move_A": [["Cl", 3.56], ["O", 1.01], ["O", 1.0]], "Cl_at_the_top": {"height_A": 0.89, "neighbours_A": {"Ir": [2.29, 2.35], "O": [2.53]}, "next_atom_beyond_those_A": 2.8, "Voronoi_volume_A3": 17.5, "Bader_charge_e": -0.3}, "top_over_its_two_ends_eV": {"r²SCAN": [0.29, 0.79]}}], "lowest_route_along_[-101]": {"hops_in_a_repeat": 10, "repeat_A": {"[-101]": 6.8, "[1-21]": 7.06}, "highest_hop": 2}, "lowest_route_along_[1-21]": {"hops_in_a_repeat": 10, "repeat_A": {"[-101]": 6.8, "[1-21]": 7.06}, "highest_hop": 2}}], "result": {"in the perfect crystal": {"carried_in_r²SCAN_by": "Cl in place of Ir, with one Ir vacancy", "activation_energy_eV": {"r²SCAN": 3.19, "PBEsol": 3.47, "RPBE": 2.98}}, "along [-101]": {"carried_in_r²SCAN_by": "Cl as an interstitial, or on a site beside an interstitial Ir atom", "activation_energy_eV": {"r²SCAN": 1.92, "PBEsol": 1.58, "RPBE": 2.04}}, "along [1-21]": {"carried_in_r²SCAN_by": "Cl as an interstitial, or on a site beside an interstitial Ir atom", "activation_energy_eV": {"r²SCAN": 1.92, "PBEsol": 1.58, "RPBE": 2.04}}, "segregation_energy_eV_negative_if_bound": {"r²SCAN": -4.72, "PBEsol": -4.54, "RPBE": -4.58}, "easiest_top_over_the_lowest_state_in_the_perfect_crystal_eV": {"r²SCAN": -2.8, "PBEsol": -2.95, "RPBE": -2.54}, "easiest_direction_less_the_perfect_crystal_eV": {"r²SCAN": -1.27, "PBEsol": -1.89, "RPBE": -0.94}, "agreement": "The methods agree on the sign. In r²SCAN, PBEsol and RPBE the activation energy is lower along the interface. They span 0.95 eV, or 50% of the largest.", "with_the_segregation_energy_counted": {"about": "That difference plus the segregation energy is the change in the activation energy of the flux of Cl, while it's dilute and in equilibrium with the perfect crystal. A strongly bound one soon fills its sites, and then gains less.", "easiest_direction_less_the_perfect_crystal_eV": {"r²SCAN": -5.99, "PBEsol": -6.42, "RPBE": -5.52}, "agreement": "The methods agree on the sign. In r²SCAN, PBEsol and RPBE that flux has a lower activation energy along the interface. They span 0.90 eV, or 14% of the largest."}, "log10_rates": {"about": "The common logarithm of (kT/h) exp(−E/kT), per second, with that activation energy as E. The prefactor is assumed, and entropies and correlation are left out, so it may be off by a few powers of ten.", "at_100_C": {"easiest direction": {"r²SCAN": -13.0, "PBEsol": -8.4, "RPBE": -14.7, "spread": 6.3}, "perfect crystal": {"r²SCAN": -30.2, "PBEsol": -34.0, "RPBE": -27.4, "spread": 6.6}}, "at_400_C": {"easiest direction": {"r²SCAN": -1.2, "PBEsol": 1.3, "RPBE": -2.1, "spread": 3.4}, "perfect crystal": {"r²SCAN": -10.7, "PBEsol": -12.8, "RPBE": -9.2, "spread": 3.6}}}}, "structures": {"of": "Cl as an interstitial, or on a site beside an interstitial Ir atom, at the interface, relaxed in r²SCAN", "cell_A": [[9.5154, 2.3545, 0.0], [-6.7967, 7.0634, 0.0], [0.8996, 0.0481, 23.8872]], "interface_at_z_A": 11.94, "symbols": "Si Si Si Si O O O O O O O O Ir Ir Ir Ir Ir Ir Ir Ir Ir Ir Ir Ir Ir O O O O O O O O Si Si Si Si O O O O O O O O Si Si Si Si O O O O O O O O Si Si Si Si O O O O O O O O Si Si Si Si O O O O O O O O Ir Ir Ir Ir Ir Ir Ir Ir Ir Ir Ir Ir Ir Ir Ir Ir Ir Ir Ir Ir Ir Ir Ir Ir Ir Ir Ir Ir Ir Ir Ir Ir Ir Ir Ir Ir Ir Ir Ir Ir Ir Ir Ir Ir Ir Ir Ir Ir Ir Ir Ir Ir Ir Ir Ir Ir Ir Ir Ir Ir Ir Ir Ir Ir Ir Cl", "lowest_form_A": [[6.92, 3.02, 21.11], [3.66, 5.94, 20.97], [1.98, 1.24, 21.06], [-1.11, 5.53, 21.12], [6.95, 1.86, 22.28], [3.87, 4.54, 21.79], [-5.1, 6.9, 21.82], [-1.07, 4.18, 21.99], [-1.36, 6.79, 22.16], [1.69, 2.42, 22.22], [2.85, 6.95, 21.95], [6.92, 4.42, 21.89], [-5.23, 6.78, 23.82], [-0.68, 2.0, 0.01], [-2.09, 4.31, 0.05], [-2.53, 6.75, 23.87], [1.99, 2.03, 0.01], [0.62, 4.4, 0.06], [-0.79, 6.67, 0.04], [4.71, 2.02, 0.02], [4.2, 4.46, 23.78], [2.86, 6.81, 23.87], [7.37, 2.01, 0.01], [6.94, 4.45, 23.86], [4.71, 6.74, 0.04], [-1.99, 7.7, 13.0], [1.95, 5.08, 12.9], [-0.69, 0.38, 12.9], [6.97, 5.18, 13.09], [0.69, 7.39, 13.0], [3.42, 2.87, 12.94], [4.95, 6.62, 12.5], [0.15, 2.83, 12.95], [1.15, 6.1, 13.87], [4.38, 1.95, 13.87], [5.93, 6.21, 13.8], [-0.29, 1.58, 13.94], [5.66, 2.83, 14.34], [2.24, 6.52, 14.99], [0.96, 1.73, 14.93], [-2.74, 5.07, 14.48], [-0.1, 5.35, 14.56], [3.62, 1.52, 15.23], [4.83, 5.71, 14.87], [8.1, 3.56, 15.06], [6.7, 2.99, 15.58], [3.5, 5.88, 15.79], [2.16, 1.28, 15.87], [-1.43, 5.17, 15.46], [6.77, 1.55, 16.32], [3.1, 4.43, 16.37], [-4.77, 6.79, 16.26], [-1.43, 3.78, 16.29], [-1.47, 6.4, 16.51], [2.02, 2.16, 17.2], [3.74, 6.89, 17.02], [6.32, 4.1, 16.7], [-0.67, 7.54, 17.34], [2.51, 3.63, 17.64], [4.05, 8.39, 17.5], [7.32, 5.2, 17.37], [-1.76, 8.2, 18.32], [1.25, 4.42, 18.28], [2.76, 9.2, 18.03], [6.37, 6.08, 18.32], [0.59, 6.94, 18.17], [3.66, 3.4, 18.75], [-4.43, 5.98, 18.74], [-1.06, 2.14, 18.27], [1.23, 5.8, 19.12], [4.42, 2.15, 19.42], [-3.55, 4.82, 19.42], [9.19, 3.31, 19.07], [5.63, 2.83, 20.22], [2.76, 6.01, 19.61], [0.97, 1.53, 19.84], [-2.23, 5.53, 19.99], [0.33, 5.72, 20.46], [3.47, 1.38, 20.48], [5.14, 6.48, 20.62], [8.2, 2.72, 20.2], [-4.82, 5.96, 2.13], [0.62, 1.23, 2.19], [-0.74, 3.58, 2.2], [-2.11, 5.93, 2.21], [3.33, 1.25, 2.13], [2.0, 3.6, 2.18], [0.62, 5.97, 2.12], [-0.74, 8.3, 2.22], [4.68, 3.61, 2.12], [3.32, 5.96, 2.15], [1.98, 8.32, 2.12], [7.42, 3.61, 2.11], [6.04, 5.93, 2.18], [-3.47, 5.16, 4.38], [-4.84, 7.5, 4.37], [0.62, 2.79, 4.4], [-0.75, 5.15, 4.38], [-2.1, 7.51, 4.4], [3.33, 2.79, 4.37], [1.97, 5.15, 4.38], [0.62, 7.51, 4.37], [6.05, 2.79, 4.38], [4.68, 5.14, 4.38], [3.32, 7.5, 4.39], [8.77, 2.8, 4.37], [-2.11, 2.8, 4.36], [-2.11, 4.36, 6.6], [-3.46, 6.72, 6.62], [1.97, 2.01, 6.62], [0.6, 4.36, 6.6], [-0.74, 6.74, 6.58], [4.68, 2.01, 6.59], [3.33, 4.36, 6.61], [1.96, 6.71, 6.6], [7.4, 2.02, 6.6], [6.04, 4.36, 6.6], [4.69, 6.72, 6.59], [-6.19, 6.72, 6.6], [-0.76, 2.01, 6.62], [-0.77, 3.56, 8.84], [-2.12, 5.95, 8.83], [3.32, 1.24, 8.85], [1.93, 3.56, 8.87], [0.59, 5.93, 8.82], [-0.76, 8.27, 8.85], [4.65, 3.58, 8.83], [3.28, 5.91, 8.8], [1.95, 8.29, 8.85], [7.41, 3.58, 8.83], [6.04, 5.93, 8.76], [-4.84, 5.95, 8.76], [0.6, 1.23, 8.86], [0.51, 2.8, 11.04], [-0.81, 5.15, 10.95], [-2.08, 7.51, 11.05], [3.34, 2.81, 11.01], [1.94, 5.14, 10.98], [0.6, 7.49, 11.04], [6.04, 2.81, 10.95], [4.69, 5.15, 10.93], [3.31, 7.49, 10.92], [-2.19, 2.8, 11.05], [-3.47, 5.13, 10.91], [1.98, 0.4, 10.97], [8.75, 2.78, 10.99], [11.55, 2.24, 13.16]], "top_of_the_easiest_route_A": [[6.92, 3.02, 21.11], [3.66, 5.94, 20.97], [1.98, 1.24, 21.06], [-1.11, 5.53, 21.12], [6.95, 1.86, 22.28], [3.87, 4.54, 21.79], [-5.1, 6.9, 21.82], [-1.07, 4.18, 21.99], [-1.36, 6.79, 22.16], [1.69, 2.42, 22.22], [2.85, 6.95, 21.95], [6.92, 4.42, 21.89], [-5.23, 6.78, 23.82], [-0.68, 2.0, 0.01], [-2.09, 4.31, 0.05], [-2.53, 6.75, 23.87], [1.99, 2.03, 0.01], [0.62, 4.4, 0.06], [-0.79, 6.67, 0.04], [4.71, 2.02, 0.02], [4.2, 4.46, 23.78], [2.86, 6.81, 23.87], [7.37, 2.01, 0.01], [6.94, 4.45, 23.86], [4.71, 6.74, 0.04], [-2.04, 7.72, 12.98], [2.14, 4.93, 12.9], [1.19, 0.46, 13.02], [6.17, 5.19, 12.8], [-0.05, 6.23, 12.75], [3.51, 2.9, 12.97], [5.48, 7.7, 12.86], [-0.07, 2.78, 12.9], [1.04, 5.6, 13.85], [4.49, 1.98, 13.89], [5.83, 6.46, 13.83], [0.28, 1.53, 13.87], [5.81, 2.81, 14.35], [1.96, 6.51, 14.86], [1.21, 2.07, 15.05], [-2.49, 4.64, 14.77], [0.11, 4.75, 14.84], [3.78, 1.54, 15.27], [4.57, 6.0, 14.72], [8.44, 3.35, 14.68], [7.0, 3.06, 15.43], [3.28, 6.02, 15.68], [2.34, 1.37, 15.94], [-1.23, 5.06, 15.68], [7.01, 1.76, 16.4], [3.07, 4.55, 16.33], [-4.76, 6.88, 16.24], [-1.24, 4.08, 16.94], [-1.2, 6.58, 16.23], [2.24, 2.18, 17.32], [3.51, 7.05, 16.9], [6.69, 4.36, 16.35], [-0.53, 7.66, 17.26], [2.6, 3.72, 17.65], [4.03, 8.45, 17.46], [7.34, 5.26, 17.52], [-1.71, 8.25, 18.22], [1.32, 4.44, 18.31], [2.78, 9.29, 18.02], [6.16, 5.93, 18.37], [0.63, 6.97, 18.16], [3.82, 3.52, 18.7], [-4.44, 5.93, 18.67], [-1.23, 2.08, 18.49], [1.24, 5.84, 19.12], [4.45, 2.18, 19.35], [-3.59, 4.78, 19.42], [9.16, 3.29, 19.16], [5.66, 2.78, 20.2], [2.78, 6.05, 19.6], [0.93, 1.56, 19.88], [-2.22, 5.45, 19.95], [0.32, 5.75, 20.44], [3.44, 1.41, 20.37], [5.14, 6.54, 20.69], [8.24, 2.61, 20.29], [-4.82, 5.97, 2.13], [0.62, 1.23, 2.19], [-0.74, 3.59, 2.2], [-2.11, 5.93, 2.21], [3.33, 1.25, 2.14], [2.0, 3.61, 2.17], [0.62, 5.97, 2.12], [-0.75, 8.31, 2.23], [4.68, 3.62, 2.12], [3.32, 5.96, 2.15], [1.98, 8.33, 2.12], [7.42, 3.6, 2.12], [6.04, 5.94, 2.17], [-3.48, 5.17, 4.39], [-4.84, 7.51, 4.38], [0.61, 2.8, 4.39], [-0.76, 5.15, 4.38], [-2.11, 7.52, 4.41], [3.32, 2.8, 4.37], [1.97, 5.16, 4.37], [0.61, 7.51, 4.37], [6.04, 2.8, 4.39], [4.68, 5.16, 4.39], [3.32, 7.5, 4.39], [8.76, 2.81, 4.36], [-2.12, 2.81, 4.36], [-2.12, 4.37, 6.62], [-3.49, 6.73, 6.63], [1.96, 2.02, 6.6], [0.6, 4.36, 6.58], [-0.76, 6.73, 6.6], [4.67, 2.02, 6.62], [3.32, 4.37, 6.61], [1.95, 6.72, 6.62], [7.39, 2.03, 6.61], [6.03, 4.38, 6.59], [4.68, 6.73, 6.61], [-6.2, 6.73, 6.59], [-0.76, 2.02, 6.61], [-0.81, 3.61, 8.86], [-2.14, 5.97, 8.86], [3.27, 1.23, 8.89], [1.92, 3.57, 8.86], [0.59, 5.94, 8.81], [-0.79, 8.28, 8.83], [4.64, 3.57, 8.8], [3.31, 5.91, 8.84], [1.91, 8.28, 8.79], [7.37, 3.62, 8.78], [6.02, 5.98, 8.8], [-4.87, 5.98, 8.82], [0.57, 1.25, 8.83], [0.48, 2.8, 10.99], [-0.77, 5.18, 11.0], [-2.16, 7.57, 11.04], [3.33, 2.81, 11.02], [2.01, 5.1, 10.96], [0.6, 7.4, 11.07], [6.0, 2.84, 10.9], [4.7, 5.19, 10.99], [3.31, 7.51, 10.92], [-2.2, 2.89, 11.02], [-3.55, 5.24, 10.97], [1.82, 0.49, 11.08], [8.68, 2.81, 10.9], [7.94, 1.7, 12.84]]}, "notes_on_the_results": {"doubts": ["For Cl in place of Ir, with one Ir vacancy, at the interface: in this narrow cell it can travel through its periodic image, by a closed row of displaced atoms or by leaving a part of itself behind, which is no lone defect's route. Such forms, and the hops whose proposed paths do so, were set aside. ", "For Cl as an interstitial, or on a site beside an interstitial Ir atom, at the interface: the host can rebuild around it into a structure that is 0.54 eV lower in r²SCAN, at the relaxations' settings. That was set aside, so its forms here are only metastable, and a route through rebuilt ones might have a lower top."]}, "run_times": ["search for forms and paths on the learned potential PET-MAD, 39 runs (107 to 147 atoms): 1 to 2,602 s each on 8 vCPUs (AMD EPYC, AMD EPYC 9755, Intel Xeon).", "search for forms and paths on the learned potential PET-MAD, 4 runs (145 to 147 atoms): 74 to 8,281 s each on 16 vCPUs (AMD EPYC, AMD EPYC 9755).", "r²SCAN relaxations of forms, paths and saddles in the DFT code, 93 runs (145 to 147 atoms): 159 to 14,565 s each on 16 vCPUs (AMD EPYC, AMD EPYC 9755, Intel Xeon, Intel Xeon 6975P-C, Intel Xeon Platinum 8259CL, Intel Xeon Platinum 8375C, Intel Xeon Platinum 8488C).", "r²SCAN single point, with a search for lower electronic states, in the DFT code, 19 runs (107 to 147 atoms): 40 to 99 s each on one H100.", "PBEsol stresses of the perfect crystal, for its lattice, in the DFT code (1 atoms): 5 s on 16 vCPUs (AMD EPYC).", "PBEsol single point, with a search for lower electronic states, in the DFT code, 7 runs (108 to 147 atoms): 23 to 31 s each on one H100.", "RPBE stresses of the perfect crystal, for its lattice, in the DFT code (1 atoms): 5 s on 16 vCPUs (AMD EPYC).", "RPBE single point, with a search for lower electronic states, in the DFT code, 7 runs (108 to 147 atoms): 24 to 37 s each on one H100.", "r²SCAN relaxations of forms, paths and saddles in the DFT code, 15 runs (145 atoms): 14 to 342 s each on one H100.", "force constants on the learned potential PET-MAD, from which DFT's optimiser starts, 9 runs (145 atoms): 46 to 74 s each on 8 vCPUs (AMD EPYC 9755).", "r²SCAN single point, with a search for lower electronic states, in the DFT code (145 atoms): 1,023 s on 16 vCPUs (AMD EPYC).", "r²SCAN single point, with a search for lower electronic states, in the DFT code, 2 runs (108 to 146 atoms): 48 to 49 s each on one H200.", "PBEsol single point, with a search for lower electronic states, in the DFT code, 2 runs (108 to 146 atoms): 22 s each on one H200.", "RPBE single point, with a search for lower electronic states, in the DFT code, 2 runs (108 to 146 atoms): 22 to 29 s each on one H200.", "r²SCAN relaxations of forms, paths and saddles in the DFT code, 6 runs (107 to 108 atoms): 305 to 2,623 s each on 8 vCPUs (AMD EPYC, Intel Xeon).", "PBEsol single point, with a search for lower electronic states, in the DFT code, 2 runs (107 atoms): 146 to 182 s each on 16 vCPUs (Intel Xeon 6975P-C).", "RPBE single point, with a search for lower electronic states, in the DFT code, 2 runs (107 atoms): 157 to 191 s each on 16 vCPUs (AMD EPYC)."]}